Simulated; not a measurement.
{"title": "Diffusion of Y through ε-TaN, by Ta vacancies", "series": ["Guests in ε-TaN, on the Ta site", "Y in conducting nitrides, on a metal's site"], "method": "Plane-wave PAW DFT in our DFT code, in a neutral periodic cell of the ideal crystal, of fixed size, at 0 K, with no zero-point energy or spin–orbit coupling. The learned potential PET-OMat-S 1.0 proposed starting structures, and gives none of the values. r²SCAN relaxed them with quicker settings: a 2×2×2 k-mesh, a smearing of 0.2 eV, coarser grids, larger cores for a host's late metals, and plane waves that fade out around 390 eV. r²SCAN's energies are single points at those structures, on a 5×4×4 mesh (interpolated from a coarser one) with that cutoff at 510 eV and a search for lower electronic and magnetic states, and are extrapolated from a smearing of 0.1 eV to none. PBEsol, RPBE and optB86b-vdW gave single points on the coarse mesh, with spin only where r²SCAN has moments and with those structures stretched to each one's own lattice, and take r²SCAN's correction for the mesh. Tantalum has 13 valence electrons.", "search": "The potential found 28 forms and tried 107 paths between them. r²SCAN then made 18 relaxations, screened the saddles that could matter by single points, and made 8 climbing-image elastic bands, from bent starts. No saddle's vibrations were calculated. The search allows one vacancy, within 6.1 Å of the guest, and at most one host atom on a wrong site, so it leaves out clusters of vacancies. This is diffusion through the perfect lattice, while in a real film grain boundaries are often much faster.", "definitions": "The migration barrier is the highest saddle of the lowest path found on which the guest can travel without end, over the defect's lowest form. The pair has to travel as a whole, so the vacancy must also get round the guest, or leave it and come back. A binding energy is positive where the two attract. The activation energies are the highest saddle over the lone guest on its site, with and without the cost of making the vacancy, and hold at low temperature while few guests are paired. But where a vacancy costs less than the binding energy, most guests on these sites are paired in equilibrium, so the one with equilibrium vacancies counts from the pair, and equals the migration barrier. Clusters aren't allowed for. A guest that prefers another sort of site has to pay that difference too. A removed host atom goes to a reservoir at either of two limits. Each is where the host meets that pure element (body-centred cubic Ta; N₂ gas) or, if that comes first, where the other element's vacancies cost nothing. Each method has its own limits, which are named as in r²SCAN. These are outer bounds, which ignore antisites, the host's other compounds and any that the guest would form. A relaxation volume is by how much the defect would swell the crystal at a fixed shape (which the bulk modulus also assumes), and directions are on the conventional cell's three axes.", "known_errors": "Against measurements, the main method's activation energies with equilibrium vacancies, taken at a pure element's chemical potential or midway between the two and not at these records' narrower limits, were 51% off on average (2.25 eV, and at worst 101% too high, for Mo in MoSi₂) for 10 cases in TiC, ZrC, NbC, NiAl, MoSi₂, TiSi₂, CoSi₂ and TiN, and 9 were too high. That misses our mark for the values. The other functionals erred alike. The cell's size and the search's limits explain a part. The rest, which wasn't tested, is probably that real samples are off stoichiometry, and diffuse by clusters of defects or along boundaries. So diffusion in a real film may be many decades faster. The barrier wasn't checked apart from the other terms. In tests, a final mesh 1.6 times as dense moved 9 barriers by 0.01 eV on average (0.4% of their size, and 0.03 eV at most), and 21 vacancies' formation energies by 0.03 eV on average (1.4% of their size, and 0.13 eV at most). Cells of twice the size moved 14 barriers by 0.09 eV on average (3.0% of their size, and 0.39 eV at most), and 12 vacancies' formation energies by 0.07 eV on average (2.3% of their size, and 0.29 eV at most). VASP in our DFT code's place moved 7 barriers by 0.01 eV on average (0.3% of their size, and 0.02 eV at most), and 4 vacancies' formation energies by 0.01 eV on average (0.3% of their size, and 0.02 eV at most). The search can miss a lower path or form. Of 53 routes that a test searched again, twice as hard and with other potentials, 4 ended with a saddle or a resting form over 0.1 eV lower, and 2 with one that much higher, by up to 23% of the barrier. Binding energies are less sure in proportion. The denser mesh moved 7 of them by 0.03 eV on average (9% of their size, and 0.06 eV at most), and the larger cells moved 10 by 0.04 eV (10%, and 0.14 eV at most).", "host": {"name": "ε-TaN", "structure": "the hexagonal ε phase", "space_group": "P-62m (189)", "r²SCAN lattice constants, Å": [5.201, 5.201, 2.909], "r²SCAN bulk modulus, GPa": 324, "supercell": "270 sites, at least 14.55 Å from their images", "formation energy, eV per atom": {"r²SCAN": -1.35, "PBEsol": -1.34, "RPBE": -0.98, "optB86b-vdW": -1.34}, "r²SCAN mean Bader charges, e": {"Ta": 1.72, "N": -1.72}, "r²SCAN chemical potentials, in eV from the pure elements'": {"Ta-rich": {"Ta": 0.0, "N": -2.7}, "N-rich": {"Ta": -2.7, "N": 0.0}}}, "values": {"migration barrier, eV": {"r²SCAN": 3.58, "PBEsol": 3.66, "RPBE": 3.42, "optB86b-vdW": 3.54}, "vacancy's formation energy, eV": {"against pure Ta": {"r²SCAN": 2.78, "PBEsol": 2.95, "RPBE": 2.15, "optB86b-vdW": 2.82}, "Ta-rich": {"r²SCAN": 2.78, "PBEsol": 2.95, "RPBE": 2.15, "optB86b-vdW": 2.82}, "N-rich": {"r²SCAN": 0.08, "PBEsol": 0.26, "RPBE": 0.19, "optB86b-vdW": 0.14}}, "activation energy with equilibrium vacancies, eV": {"Ta-rich": {"r²SCAN": 6.73, "PBEsol": 6.93, "RPBE": 5.87, "optB86b-vdW": 6.68}, "N-rich": {"r²SCAN": 4.03, "PBEsol": 4.24, "RPBE": 3.91, "optB86b-vdW": 3.99}}, "binding energy of the lowest pair, eV": {"r²SCAN": -0.37, "PBEsol": -0.32, "RPBE": -0.31, "optB86b-vdW": -0.32}, "activation energy at a fixed concentration of vacancies, eV": {"r²SCAN": 3.95, "PBEsol": 3.98, "RPBE": 3.72, "optB86b-vdW": 3.86}, "the path's highest hop that moves the guest": {"in which": "the guest moves 2.67 Å", "its top over the lowest pair, eV": {"r²SCAN": 1.82, "PBEsol": 1.91, "RPBE": 1.77, "optB86b-vdW": 1.86}}, "directions": "That barrier is for travel within the (0 0 1) plane or any equivalent. A vacancy that goes further than 6.1 Å from the guest wasn't tried, and might open more directions at that barrier.", "migration barrier in all three dimensions (an upper bound), eV": {"r²SCAN": 4.08, "PBEsol": 4.19, "RPBE": 3.72, "optB86b-vdW": 4.07}, "agreement": "r²SCAN, PBEsol, RPBE and optB86b-vdW put the migration barrier from 3.42 to 3.66 eV, a spread of 7% of r²SCAN's value."}, "rates": {"about": "Each is log₁₀ of a rate in s⁻¹, as ν exp(−E/kT) with that functional's energy. ν is 3.4 THz, the frequency in a sine-shaped well of the limiting hop's r²SCAN height, length and mass. That leaves out the entropy and the number of equivalent hops, which can add two or more decades, and an error of 0.1 eV is 0.75 decades at 400 °C.", "one pair's passages over the highest saddle": {"100 °C": {"r²SCAN": -35.8, "PBEsol": -36.9, "RPBE": -33.6, "optB86b-vdW": -35.3}, "400 °C": {"r²SCAN": -14.2, "PBEsol": -14.9, "RPBE": -13.0, "optB86b-vdW": -14.0}, "800 °C": {"r²SCAN": -4.3, "PBEsol": -4.7, "RPBE": -3.5, "optB86b-vdW": -4.1}}}, "the lowest form, in r²SCAN": {"form": "The guest is on a site of Ta, 0.01 Å from its centre. Empty site: Ta (6.0 Å from the guest).", "guest's nearest atoms' distances, Å": {"N": [2.27, 2.27, 2.27, 2.27, 2.28, 2.28], "Ta": [2.93, 2.93]}, "guest's Bader charge, e": 1.76, "guest's Bader volume, Å³": 11.1, "guest's moment, μB": 0.0, "relaxation volume, Å³": 3.3, "atoms around the guest (x y z from it, Å)": "N -1.06 1.29 1.54; N -1.06 1.29 -1.54; N -0.58 -1.56 1.54; N -0.58 -1.56 -1.54; N 1.65 0.29 1.54; N 1.65 0.29 -1.54; Ta 0.00 0.00 -2.93; Ta 0.00 0.00 2.93; Ta -0.01 -3.02 0.00; Ta -2.62 1.51 0.00; Ta 2.63 1.52 0.00; Ta 2.62 -1.50 -1.46; Ta 2.62 -1.50 1.47; Ta 0.00 3.02 1.47; Ta 0.00 3.02 -1.47; Ta -2.62 -1.53 1.46; Ta -2.62 -1.53 -1.46"}, "the highest saddle, in r²SCAN": {"on a hop in which": "an atom of Ta moves 2.85 Å", "that atom's nearest atoms' distances, Å": {"N": [1.92, 1.92, 2.48, 2.48]}, "guest's nearest atoms' distances, Å": {"N": [2.26, 2.26, 2.27, 2.27, 2.27, 2.27], "Ta": [2.94, 2.94]}, "guest's Bader charge, e": 1.75, "guest's Bader volume, Å³": 11.1, "guest's moment, μB": 0.0, "relaxation volume, Å³": 6.1, "atoms around the guest (x y z from it, Å)": "N 1.61 0.36 -1.55; N 1.61 0.36 1.55; N -0.53 -1.58 1.54; N -0.53 -1.58 -1.54; N -1.07 1.28 -1.54; N -1.07 1.28 1.54; Ta 0.01 0.00 2.94; Ta 0.01 0.00 -2.94; Ta -2.61 1.50 0.00; Ta 2.63 1.52 0.00; Ta 0.12 -3.04 0.00; Ta 2.56 -1.41 -1.51; Ta 2.56 -1.41 1.51; Ta -2.57 -1.53 -1.46; Ta -2.57 -1.53 1.46; Ta 0.02 3.00 -1.47; Ta 0.02 3.00 1.47"}, "path": {"about": "Energies here are r²SCAN's with the quicker settings, over form A, which is the lowest with the final ones. These hops can be repeated without end, and each round advances the guest by 2.6 Å along [0 1 0] on average.", "forms": {"A": {"energy, eV": 0.0, "form": "The guest is on a site of Ta, 0.01 Å from its centre. Empty site: Ta (6.0 Å from the guest)."}, "B": {"energy, eV": 0.11, "form": "The guest is on a site of Ta, 0.01 Å from its centre. Empty site: Ta (5.2 Å from the guest)."}, "C": {"energy, eV": 0.16, "form": "The guest is on a site of Ta, 0.17 Å from its centre. Empty site: Ta (2.8 Å from the guest)."}, "D": {"energy, eV": 0.08, "form": "The guest is on a site of Ta, 0.02 Å from its centre. Empty site: Ta (5.2 Å from the guest)."}}, "hops": [{"from": "A", "to": "B", "in which": "an atom of Ta moves 2.85 Å", "top, eV": 3.56}, {"from": "B", "to": "C", "in which": "an atom of Ta moves 2.82 Å", "top, eV": 3.51}, {"from": "C", "to": "C", "in which": "the guest moves 2.67 Å", "top, eV": 1.8}, {"from": "C", "to": "D", "in which": "an atom of Ta moves 2.83 Å", "top, eV": 3.45}, {"from": "D", "to": "A", "in which": "an atom of Ta moves 2.84 Å", "top, eV": 3.52}]}, "run_times": ["r²SCAN relaxation of the perfect supercell, in our DFT code (270 atoms): 568 s on 16 vCPUs (AMD EPYC).", "r²SCAN single points at the full cutoff, on the fine mesh with a search for lower electronic states, and on the coarse mesh, in our DFT code, 2 runs (269 to 270 atoms): 63 to 91 s each on one H200.", "single points in PBEsol, RPBE, optB86b-vdW, in our DFT code, 2 runs (269 to 270 atoms): 1,193 to 1,600 s each on 8 vCPUs (AMD EPYC, Intel Xeon).", "relaxations of a reference crystal or molecule in each functional, in our DFT code, 8 runs (1 to 6 atoms): 5 to 84 s each on 8 vCPUs (AMD EPYC, Intel Xeon).", "a search for forms and paths with the learned potential PET-OMat-S 1.0, which only proposes structures (269 atoms): 2,168 s on 8 vCPUs (Intel Xeon).", "a stretch of the search for the lowest path, which is many r²SCAN relaxations and elastic bands, in our DFT code (269 atoms): 872 s on one H100.", "r²SCAN single points at the full cutoff, on the fine mesh with a search for lower electronic states, and on the coarse mesh, in our DFT code, 8 runs (269 to 270 atoms): 74 to 170 s each on one H100.", "single points in PBEsol, RPBE, optB86b-vdW, in our DFT code, 2 runs (269 to 270 atoms): 22 to 189 s each on one H100.", "a search for single sites' forms with the learned potential PET-OMat-S 1.0, which only proposes structures, 2 runs (269 to 270 atoms): 354 to 2,452 s each on 4 vCPUs (AMD EPYC, Intel Xeon).", "r²SCAN relaxations of one site, in our DFT code, 2 runs (269 to 270 atoms): 1,170 to 1,953 s each on 8 vCPUs (AMD EPYC, AMD EPYC 9755)."]}